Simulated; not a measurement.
{"formula": "MnNi6Ir2", "space_group": "P-1", "property": "magnetic moments under pressure", "method": {"name": "r²SCAN, from cells of slightly less and more volume with the shape and atoms relaxed, at 0 K", "program": "dft", "known_error": "In our tests of r²SCAN on three strongly magnetic metals, the net moment's fall with pressure was within 12% of the measured one in two of them, but three times too small in YFe₂, and in 29 crystals whose d ln m/d ln V was 1 or more, another meta-GGA found no magnetic order in half, and typically differed by a factor of two in the rest."}, "notes": ["The values leave out spin–orbit coupling.", "The remaining notes are on the crystal's structure and ground state.", "r²SCAN can give a metal moments that are too large, or that the real one lacks, and can choose the wrong order."], "caution": "The crystal's structure or ground state is in some doubt; see the notes after the results.", "values": {"log_moment_slope_with_log_volume": 1.17, "hydrostatic_bulk_modulus_GPa": 219}, "structure": {"cell": {"a": 4.408, "b": 4.468, "c": 5.694, "alpha": 74.99, "beta": 82.88, "gamma": 80.4}, "sites": [["Mn", "1a", 0, 0, 0], ["Ni", "2i", 0.1124, 0.5545, 0.7639], ["Ni", "2i", 0.2227, 0.1131, 0.5506], ["Ni", "2i", 0.3287, 0.6649, 0.341], ["Ir", "2i", 0.4434, 0.2278, 0.1136]], "relaxed_in": "r²SCAN", "starting_structure": "a calculated one from the Alexandria database"}, "ground_state": {"method": "r²SCAN", "program": "dft", "energy_above_hull_meV_per_atom": 51, "magnetic_order": "ferromagnetic"}, "notes_on_the_results": {"notes": ["With 2% less and more volume (steps of 0.02 in ln V), and the shape and atoms relaxed, in the same magnetic order, the pressure changes by +4.59 and −4.17 GPa, which is a bulk modulus of 219 GPa. Each 1% of volume changes a by 0.35%, b by 0.29% and c by 0.37%, and the angles too.", "The integral of the spin density's size, which is 1.08 μB per atom, changes by −2.42% when squeezed and by +2.27% when stretched, so d ln m/d ln V is 1.17. The net moment changes by −0.191 and +0.177 μB per formula unit.", "The remaining notes are on the crystal's structure and ground state.", "A non-collinear magnetic order, of which none was calculated, is likely to be lower."]}, "run_times": {"this_property": ["r²SCAN relaxation in a fixed cell, 9 runs (9 atoms, 880 k-points, spin-polarised): from 42 s (2 steps) to 3.6 min (4 steps) on 16 vCPUs, summing to 14 min."]}}